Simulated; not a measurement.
{"formula": "LaGaO3", "space_group": "I4/mcm", "property": "Seebeck coefficient against doping and temperature", "of": {"carriers": "holes"}, "method": {"name": "Boltzmann equation at a constant relaxation time, on HSE06's bands with spin–orbit coupling, as our own script fitted them to its levels and r²SCAN's", "program": "The DFT code and BoltzTraP2 26.3.1", "known_error": "In our only tests with gaps over 1 eV in r²SCAN, on three oxides and TiCoSb, whose gaps reach 2.2 eV, it fell short of all 14 measured coefficients, typically by a third."}, "notes": ["BoltzTraP2 interpolated the bands from 208 k-points that symmetry leaves distinct, and misses further points near the edges by about 2 meV.", "Each mass is that of one parabolic band with as many holes and the same conductivity or Seebeck coefficient.", "The values without an axis are for grains of all orientations side by side.", "While one sign of carrier conducts, the coefficient depends on how the relaxation time changes with energy, and not on its length. The second set of values has scattering in proportion to the density of states, which in doped crystals missed measurements by more, nearly always falling short, and sometimes had the wrong sign.", "Doping only moves the Fermi level in the static crystal's bands, which is crude at 10²¹ per cm³. Phonon drag and polarons are left out, and whether the crystal can be so doped or so heated isn't calculated.", "The remaining notes are on the crystal's structure and ground state.", "The gap in r²SCAN is typically 20 to 30% too narrow, by our tests."], "caution": "Some of these results are doubtful; see the notes after them.", "values": {"net_doping_per_cm3": [1e+18, 1e+19, 1e+20, 1e+21], "seebeck_coefficient_microvolt_per_K": {"300 K": [555, 362, 205, 163], "600 K": [786, 589, 398, 237], "900 K": [870, 672, 475, 286]}, "seebeck_coefficient_with_scattering_by_density_of_states_microvolt_per_K": {"300 K": [459, 265, 94, -9], "600 K": [605, 408, 217, 66], "900 K": [708, 510, 314, 139]}, "seebeck_coefficient_by_axis_microvolt_per_K": {"a": {"300 K": [550, 357, 202, 168], "600 K": [788, 591, 401, 240], "900 K": [875, 677, 480, 291]}, "c": {"300 K": [562, 368, 208, 158], "600 K": [784, 587, 396, 233], "900 K": [865, 667, 470, 280]}}, "conductivity_over_relaxation_time_1e18_per_ohm_m_s": {"300 K": [0.021, 0.21, 2.0, 18], "600 K": [0.016, 0.16, 1.5, 14], "900 K": [0.012, 0.12, 1.2, 11]}, "conductivity_over_relaxation_time_by_axis_1e18_per_ohm_m_s": {"a": {"300 K": [0.018, 0.18, 1.6, 14], "600 K": [0.013, 0.13, 1.3, 11], "900 K": [0.0099, 0.099, 0.98, 9.4]}, "c": {"300 K": [0.029, 0.29, 2.8, 25], "600 K": [0.021, 0.21, 2.1, 19], "900 K": [0.016, 0.16, 1.6, 15]}}, "fermi_level_below_the_valence_band_top_eV": {"300 K": [-0.09, -0.03, 0.04, 0.15], "600 K": [-0.29, -0.17, -0.05, 0.09], "900 K": [-0.53, -0.35, -0.17, 0.02]}, "conductivity_mass_in_electron_masses": {"300 K": [1.3, 1.3, 1.4, 1.6], "600 K": [1.8, 1.8, 1.8, 2.0], "900 K": [2.4, 2.4, 2.4, 2.5]}, "seebeck_mass_in_electron_masses": {"300 K": [1.6, 1.7, 2.2, 6.9], "600 K": [4.8, 4.9, 5.1, 6.6], "900 K": [6.2, 6.2, 6.2, 6.5]}, "highest_power_factor_over_relaxation_time_1e10_W_per_m_K2_s": {"300 K": 48, "600 K": 78, "900 K": 92}, "doping_at_that_power_factor_per_cm3": {"300 K": 1e+21, "600 K": 1e+21, "900 K": 1e+21}, "seebeck_coefficient_at_that_power_factor_microvolt_per_K": {"300 K": 163, "600 K": 237, "900 K": 286}, "gap_of_these_bands_eV": 4.87}, "structure": {"cell": {"a": 5.471, "c": 7.847}, "sites": [["La", "4b", 0, 0.5, 0.25], ["Ga", "4c", 0, 0, 0], ["O", "4a", 0, 0, 0.25], ["O", "8h", 0.1996, 0.6996, 0]], "relaxed_in": "r²SCAN", "starting_structure": "a calculated one from the Open Quantum Materials Database"}, "ground_state": {"method": "r²SCAN", "program": "dft", "energy_above_hull_meV_per_atom": 6, "magnetic_order": "none"}, "notes_on_the_results": {"notes": ["The bands are r²SCAN's, corrected by a fit to HSE06's own levels at 54 k-points. Near the edges the fit misses a point that is left out of it by about 4 meV, on average.", "The bands have a gap of 4.87 eV, against a gap of 3.98 eV in r²SCAN with spin–orbit coupling. HSE06 places f bands only roughly, so these results would be unreliable if the narrow f bands of La lay near a band edge, which this calculation doesn't tell.", "Within 0.3 eV of their top, the valence bands have maxima at the zone-boundary point k = (0, 0, 1) (one valley), at a point near k = (0.31, 0.31, 0.58) (8 valleys, 0.16 eV lower), at Γ (one valley, shared by 2 bands, 0.18 eV lower) and at Γ (one valley, 0.28 eV lower). Here k is in the reciprocal axes of the conventional cell. Valleys with a barrier of under 15 meV between them count as one.", "The highest power factor is sought among the dopings of 10¹⁷ to 10²¹ per cm³ that give the coefficient the carriers' own sign, and leave the Fermi level within 0.5 eV of the gap. At 300, 600 and 900 K it is still rising at one of those limits.", "The remaining notes are on the crystal's structure and ground state.", "The crystal lies 6 meV per atom above another structure of this formula, a measured one (COD 1526869) in space group Pnma."]}, "run_times": {"this_property": ["r²SCAN+SOC single point with band energies, 3 runs (10 atoms, 75 k-points): from 10 s (bands at 40 k-points) to 20 s (bands at 91 k-points) on 16 vCPUs (Intel Xeon), summing to 49 s.", "r²SCAN+SOC single point with band energies, 3 runs (10 atoms, 75 k-points): from 16 s (bands at 10 k-points) to 18 s (bands at 16 k-points) on 4 vCPUs (Intel Xeon), summing to 51 s.", "Gaussian-process model of a hybrid's correction to the bands, 3 runs: 1 to 2 s each on 4 vCPUs (AMD EPYC), summing to 4 s.", "HSE06+SOC single point with band energies, 2 runs (10 atoms, 3×3×3 k-mesh, light settings): 40 s (bands at 20 k-points) and 1.9 min (bands at 28 k-points) on 16 vCPUs (Intel Xeon).", "BoltzTraP2, band interpolation and Boltzmann transport (10 atoms, 10 bands, 208 irreducible k-points): 7 s on 4 vCPUs (AMD EPYC).", "BoltzTraP2, band interpolation and search for valleys (10 atoms, 10 bands, 208 irreducible k-points): 4 s on 4 vCPUs (AMD EPYC).", "Together these used 58 vCPU-minutes."]}}